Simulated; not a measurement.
{"formula": "Cs3NbTe2S2", "space_group": "Fmm2", "property": "relaxed structure and formation energy", "method": {"name": "r²SCAN+rVV10", "program": "dft"}, "notes": ["A learned potential took the relaxation's first steps, and DFT finished it. No distortion of lower symmetry was looked for, except any that an order of spins or orbitals brings, so the crystal may be unstable against one.", "The values with spin–orbit coupling rest on a further run, with no atom moved. All the others leave it out.", "The hull is built from a list of measured and predicted phases of these elements, in the same method. Most of those were relaxed by a learned potential and then loosely by DFT, which in a few left the potential's cell as it was.", "In our tests the cohesive energies of 22 transition metals missed by 0.4 eV per atom on average, and a compound carries its elements' errors in proportion.", "A label such as Cs1 counts that element's sites, in the structure's order.", "The formation energy is relative to bcc Cs, bcc Nb, trigonal Te and orthorhombic S₈.", "Our list of phases has no other structure of this formula, so none was compared.", "The gap in r²SCAN+rVV10 is typically 20 to 30% too narrow, by our tests.", "With spin–orbit coupling a gap in r²SCAN+rVV10 is usually too narrow, so it needn't be nearer the real one than the gap without."], "structure": {"cell": {"a": 11.641, "b": 12.878, "c": 9.029}, "sites": [["Cs", "4a", 0, 0, 0], ["Cs", "8b", 0.25, 0.25, 0.1105], ["Nb", "4a", 0, 0, 0.5251], ["Te", "8c", 0, 0.1716, 0.3611], ["S", "8d", 0.1567, 0, 0.6705]], "relaxed_in": "r²SCAN+rVV10", "before_relaxation": {"source": "a calculated one, made by putting other elements into a structure from the Materials Project or the Crystallography Open Database and relaxing it with the learned potential PET-OMat", "space_group": "Fmm2", "cell": {"a": 12.046, "b": 12.966, "c": 9.357}, "sites": [["Cs", "4a", 0, 0, 0], ["Cs", "8b", 0.25, 0.25, 0.1284], ["Nb", "4a", 0, 0, 0.5331], ["Te", "8c", 0, 0.1719, 0.3748], ["S", "8d", 0.1517, 0, 0.6757]]}}, "values": {"formation_energy_eV_per_atom": -1.249, "energy_above_hull_meV_per_atom": 47, "cohesive_energy_eV_per_atom": 3.78, "band_gap_eV": 1.98, "gap_is_direct": true, "least_direct_gap_eV": 1.98, "density_g_per_cm3": 3.98, "volume_Å3_per_atom": 42.3, "magnetic_order": "none", "formation_energy_with_spin_orbit_eV_per_atom": -1.247, "band_gap_with_spin_orbit_eV": 1.86, "least_direct_gap_with_spin_orbit_eV": 1.91, "dimensions_of_bonding": 3, "is_polar": true, "nearest_neighbours_Å": {"Nb–S": 2.25, "Nb–Te": 2.66, "Cs–S": 3.44}, "neighbours": {"Cs1": "4 S (2 at 3.49 and 2 at 4.28 Å, the nearest two 63° apart), 4 Te (2 at 3.94 and 2 at 4.41 Å) and 1 Nb at 4.29 Å [distorted CsS₄Te₄ triangular dodecahedron]", "Cs2": "2 S at 3.44 Å (162° apart) and 4 Te at 3.82 Å", "Nb": "2 S at 2.25 Å (108° apart) and 2 Te at 2.66 Å [NbS₂Te₂ tetrahedron]", "Te": "1 Nb at 2.66 Å and 6 Cs (4 at 3.82, 1 at 3.94 and 1 at 4.41 Å)", "S": "1 Nb at 2.25 Å and 4 Cs (2 at 3.44, 1 at 3.49 and 1 at 4.28 Å)"}, "lowest_mixture_of_other_formulas": [{"formula": "CsNb2S4", "space_group": "Pbcm", "share_of_atoms": 0.438, "formation_energy_eV_per_atom": -1.47, "structure_is_by_analogy": true}, {"formula": "Cs2Te2", "space_group": "Pbam", "share_of_atoms": 0.312, "formation_energy_eV_per_atom": -1.103, "structure_is_from": "the Materials Project"}, {"formula": "Cs5Te3", "space_group": "I4/m", "share_of_atoms": 0.25, "formation_energy_eV_per_atom": -1.231, "structure_is_from": "the Materials Project"}], "energy_above_that_mixture_meV_per_atom": 47}, "notes_on_the_results": {"notes": ["No moments survive from a start with parallel spins.", "The band gap is direct, at the zone-boundary point k = (0, 0, 1). The valence bands are as high at the zone-boundary point k = (0, 1, 0), to within 0.01 eV. Here k is in the reciprocal axes of the conventional cell."], "on_the_method": {"known_error": "On compounds with a large volume per atom in our tests, it missed measured formation enthalpies by 0.06 eV per atom and volumes by 1.7% on average. Its competing phases and elements may have used any of our builds. Put on one zero, their energies agreed within 0.13 meV per atom in nine of ten, but about one magnetic run in fifty ended in another state."}}, "run_times": {"relaxation_and_ground_state": ["The learned potential PET-MAD, first guess at the structure, which DFT may not use (8 atoms): 13 s on 4 vCPUs (Intel Xeon).", "r²SCAN+rVV10 single point, 2 runs (8 atoms, 3×3×3 k-mesh): 12 s (spin-polarised) and 15 s on 4 vCPUs (Intel Xeon).", "r²SCAN+rVV10 relaxation, 2 runs (8 atoms): 13 s (3×3×3 k-mesh, 8 steps) and 20 s (5×5×5 k-mesh, 2 steps) on 4 vCPUs (AMD EPYC).", "r²SCAN+rVV10 single point with band energies, 2 runs (8 atoms, 3×3×3 k-mesh): 16 s (bands at 8 k-points) and 29 s (bands at 52 k-points) on 4 vCPUs (Intel Xeon Platinum 8488C).", "r²SCAN+rVV10+SOC single point with band energies (8 atoms, 3×3×3 k-mesh, bands at 11 k-points): 34 s on 4 vCPUs (Intel Xeon 6975P-C).", "r²SCAN+rVV10+SOC single point with band energies (8 atoms, 3×3×3 k-mesh, with a search for the band edges over many further k-points): 8 s on 16 vCPUs (AMD EPYC).", "Together these used 12 vCPU-minutes."]}}